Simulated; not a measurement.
{"what": "The least recoil energy that knocks CuCl off a surface, as in sputtering and in the ion step of plasma atomic layer etching", "surface": "bare Cu(100), then modified (added Cl: 1 in the cell, or 1.0 per nm²)", "kick": "It's given to the group CuCl, led by its Cu, with ligands that it shared with its neighbours, along the outward normal. All its atoms get the same velocity, whereas a real collision usually hits one. Of a recoil of the Cu alone, only 64% would be the motion of the group as a whole, so its threshold could be quite different.", "series": "Other records change the material, its ending, the modifier, its coverage, the kicked atoms or the angle.", "method": "Born–Oppenheimer molecular dynamics in plane-wave PAW DFT, with r²SCAN in VASP, a cutoff of 400 eV and no dipole correction. It has a shifted 2×2 mesh, Gaussian smearing of 0.2 eV, whose free energy it follows, and the PAW files Cl and Cu.", "search": "The kicked atoms are given one common velocity, and the rest start still, at 0 K. Velocity Verlet moves them on VASP's forces, with no thermostat and a time step that keeps each move under about 0.1 Å. As bonds stretch, the electrons are solved again from spin-polarised starts, and a lower state is taken. A trial near the threshold then goes back to about where that state became the lower. The energy that it still gains is added to the outward motion of the kicked atoms and their ligands. A trial ends once the leading atom has turned back, or has come clear, with whatever it carries, by 2.5 Å more than the covalent radii's sum and at least 4 Å, or by 0.8 Å less once it's over the whole slab and pulled by under 0.2 eV/Å. One that does neither in 1.6 ps or 700 steps, or that nears the slab's next image, counts as not leaving. One that is clear counts as leaving if it has energy to spare. That is its kinetic energy along the normal, less the binding that remains and the numerical drift of the total energy, of which a hot molecule, or one with atoms that weren't kicked, is charged only its rise's share. The binding comes from the slab and the fragment calculated apart, each neutral and as it stands. Kicks are tried until one that takes it off and one that doesn't lie within 6%. That assumes that a stronger kick never does less, which can fail where the atom runs into others or can take them with it. Where that seemed likely, a weaker kick was tried too.", "limits": "This is one site and one direction, and counts only the first flight. What leaves is taken to be neutral, and the electrons stay in their lowest state that was found. Their total spin is free to change, which a real flight may be too quick for, and would then cost more. There are no vibrations, which would spread the threshold, and no spin–orbit coupling, which would lower it for a heavy open-shell atom. It isn't the ion energy at which sputtering begins, since an ion passes on only part of its energy, and that has to be turned outwards.", "check_against_measurements": "Three thresholds in r²SCAN were checked against electron-beam damage. A threshold's largest part is the energy to free an atom, which was checked by 24 elements' cohesive energies, without zero-point or spin–orbit terms. In r²SCAN those are a mean of 0.36 eV (6%) off, and the differences between elements 0.51 eV (25%), of which 94% have the right sign. The three thresholds meet the marks that were set beforehand, but those differences miss theirs, of 20%, so a comparison between elemental solids is rough. Cu's own cohesive energy is 3.86 eV, 10.7% over the measured one (Kittel, 2005). Its bonds to other elements weren't checked.", "slab": "Cu₈₀Cl, over 101 Å². The slab was cut from the bulk crystal, with 5 atomic layers. The lowest 2 are held at the bulk's places. The modified layer is the lowest, in r²SCAN+rVV10 in our DFT code, of those that learned potentials proposed after 6,575 trial structures. A plasma leaves a layer that is less ordered, and often thicker. Its lattice is r²SCAN+rVV10's, from our DFT code. Its free atoms were relaxed in r²SCAN in VASP, to a largest force of 0.04 eV/Å.", "threshold_in_r²SCAN": {"eV": 4.97, "between_eV": [4.922, 5.193], "found": "where the spare energy vanishes, by interpolation", "the_Cu_leaves_just_above_it_as": "CuCl", "ratio_to_the_frozen_removal_energy": 0.97}, "the_kicked_atoms": {"about": "In r²SCAN, before the kick. Bonds are judged by distance, up to 1.25 times the covalent radii's sum, but none is counted between a compound's cations, and only one for an H on a non-metal. Bader's charges scatter by about 0.1 e between like atoms.", "kicked_mass_Da": 99.0, "depth_of_the_Cu_under_the_highest_atom_Å": 1.67, "bonds_to_the_rest_Å": {"Cu–Cu": [2.47, 2.51, 2.51, 2.51, 2.51, 2.57, 2.57, 2.58], "Cl–Cu": [2.46, 2.47, 2.47]}, "bonds_within_the_group_Å": {"Cu–Cl": [2.46]}, "Bader_charges_e": {"the_kicked_Cu": 0.12, "the_whole_group": -0.46, "mean_of_the_atoms_that_hold_it": {"Cu": 0.04}}}, "frozen_removal_energy": {"about": "The energy to take the kicked atoms far away with every atom frozen, theirs and the slab's, as single points on the r²SCAN structure. The slab and the free atoms are each neutral, and each the lowest that a few starting spins led to. The other methods start from r²SCAN's electronic states, and only rVV10 has long-range dispersion. Nothing relaxes, so it's more than a desorption energy.", "eV": {"r²SCAN": 5.11, "r²SCAN+rVV10": 5.52, "PBEsol": 5.32, "RPBE": 3.48}, "the_methods": "agree that it costs energy", "spread_eV": 2.04, "spread_%_of_r²SCAN's": 39.9, "moments_in_r²SCAN_μB": {"free CuCl": 0, "the slab that is left": 0.0}}, "trials_in_r²SCAN": [{"kick_eV": 4.922, "outcome": "CuCl comes clear, but would fall back", "after_fs": 321, "steps_calculated": 80, "highest_rise_of_the_group's_centre_Å": 3.92, "kinetic_energy_along_the_normal_eV": 0.02, "binding_that_remains_eV": 0.16, "spare_eV": -0.06, "drift_of_the_total_energy_%_of_the_kick": -1.6}, {"kick_eV": 5.193, "outcome": "CuCl leaves", "after_fs": 240, "steps_calculated": 63, "highest_rise_of_the_group's_centre_Å": 3.98, "kinetic_energy_along_the_normal_eV": 0.32, "binding_that_remains_eV": 0.15, "spare_eV": 0.25, "drift_of_the_total_energy_%_of_the_kick": -1.6}, {"kick_eV": 7.453, "outcome": "CuCl leaves", "after_fs": 153, "steps_calculated": 54, "highest_rise_of_the_group's_centre_Å": 4.3, "kinetic_energy_along_the_normal_eV": 2.62, "binding_that_remains_eV": 0.07, "spare_eV": 2.65, "drift_of_the_total_energy_%_of_the_kick": -1.5}], "the_slowest_flight_that_left": {"about": "In r²SCAN, after the kick of 5.193 eV. The rise, the kinetic energy and the pull are along the normal, for the centre of mass of the kicked atoms with any ligands that hung on them, less any that have broken away. Their moment is that within the PAW spheres, which hold only part of it.", "columns": ["fs", "rise_Å", "kinetic_energy_eV", "the_cell's_potential_energy_eV", "pull_back_eV_per_Å", "moment_μB"], "rows": [[16.71, 0.52, 4.56, 0.62, 1.89, 0.0], [34.89, 1.03, 3.55, 1.51, 1.88, 0.0], [54.19, 1.5, 2.69, 2.14, 1.65, 0.0], [80.81, 2.06, 1.88, 3.14, 1.18, 0.0], [107.09, 2.52, 1.32, 3.61, 1.12, 0.0], [142.27, 3.02, 0.8, 3.99, 0.9, 0.0], [186.65, 3.51, 0.5, 4.19, 0.55, 0.0]], "hardest_pull_eV_per_Å": 2.07, "at_a_rise_of_Å": 0.69, "as_CuCl_comes_clear": {"angle_from_the_normal_deg": 12, "kinetic_energy_of_its_sideways_motion_eV": 0.01, "kinetic_energy_of_its_rotation_and_vibration_eV": 0.32, "kinetic_energy_of_the_slab_eV": 0.17, "largest_move_of_an_atom_of_the_slab_Å": 0.11}}, "tests_of_the_method": {"The frozen removal energy in r²SCAN on a Γ-centred 3×3 mesh": {"eV": 5.03, "difference_eV": -0.08, "difference_%": -1.6}, "The frozen removal energy in r²SCAN with harder or semicore PAW files at 600 eV": {"eV": 5.16, "difference_eV": 0.05, "difference_%": 1.0}}, "structure": {"about": "In Å, with atoms counted from 0.", "cell": [[10.07, 0.0, 0.0], [0.0, 10.07, 0.0], [0.0, 0.0, 22.8]], "symbols": ["Cu", "Cu", "Cu", "Cu", "Cu", "Cu", "Cu", "Cu", "Cu", "Cu", "Cu", "Cu", "Cu", "Cu", "Cu", "Cu", "Cu", "Cu", "Cu", "Cu", "Cu", "Cu", "Cu", "Cu", "Cu", "Cu", "Cu", "Cu", "Cu", "Cu", "Cu", "Cu", "Cu", "Cu", "Cu", "Cu", "Cu", "Cu", "Cu", "Cu", "Cu", "Cu", "Cu", "Cu", "Cu", "Cu", "Cu", "Cu", "Cu", "Cu", "Cu", "Cu", "Cu", "Cu", "Cu", "Cu", "Cu", "Cu", "Cu", "Cu", "Cu", "Cu", "Cu", "Cu", "Cu", "Cu", "Cu", "Cu", "Cu", "Cu", "Cu", "Cu", "Cu", "Cu", "Cu", "Cu", "Cu", "Cu", "Cu", "Cu", "Cl"], "positions": [[1.259, 1.259, 2.0], [1.259, 3.776, 2.0], [1.259, 6.294, 2.0], [1.259, 8.811, 2.0], [3.776, 1.259, 2.0], [3.776, 3.776, 2.0], [3.776, 6.294, 2.0], [3.776, 8.811, 2.0], [6.294, 1.259, 2.0], [6.294, 3.776, 2.0], [6.294, 6.294, 2.0], [6.294, 8.811, 2.0], [8.811, 1.259, 2.0], [8.811, 3.776, 2.0], [8.811, 6.294, 2.0], [8.811, 8.811, 2.0], [2.518, 2.518, 3.78], [2.518, 5.035, 3.78], [2.518, 7.552, 3.78], [2.518, 0.0, 3.78], [5.035, 2.518, 3.78], [5.035, 5.035, 3.78], [5.035, 7.552, 3.78], [5.035, 0.0, 3.78], [7.552, 2.518, 3.78], [7.552, 5.035, 3.78], [7.552, 7.552, 3.78], [7.552, 0.0, 3.78], [0.0, 2.518, 3.78], [0.0, 5.035, 3.78], [0.0, 7.552, 3.78], [0.0, 0.0, 3.78], [3.782, 3.782, 5.59], [3.774, 6.296, 5.591], [3.774, 8.809, 5.591], [3.782, 1.253, 5.59], [6.296, 3.773, 5.591], [6.29, 6.29, 5.58], [6.29, 8.815, 5.58], [6.296, 1.261, 5.591], [8.809, 3.773, 5.591], [8.815, 6.29, 5.58], [8.815, 8.815, 5.58], [8.809, 1.261, 5.591], [1.253, 3.782, 5.59], [1.261, 6.296, 5.591], [1.261, 8.809, 5.591], [1.253, 1.253, 5.59], [5.046, 5.046, 7.418], [5.046, 7.552, 7.412], [5.046, -0.011, 7.419], [5.03, 2.517, 7.404], [7.553, 5.046, 7.411], [7.553, 7.552, 7.357], [7.552, -0.012, 7.412], [7.552, 2.517, 7.409], [-0.011, 5.046, 7.419], [-0.011, 7.552, 7.412], [-0.011, -0.011, 7.419], [0.005, 2.517, 7.404], [2.517, 5.03, 7.404], [2.518, 7.553, 7.41], [2.518, 0.005, 7.404], [2.517, 2.518, 7.402], [6.268, 6.267, 9.189], [6.268, 8.836, 9.189], [6.293, 1.271, 9.147], [6.293, 3.762, 9.146], [8.837, 6.268, 9.19], [8.837, 8.836, 9.189], [8.812, 1.271, 9.147], [8.812, 3.762, 9.146], [1.272, 6.293, 9.147], [1.272, 8.812, 9.147], [1.259, 1.26, 9.145], [1.259, 3.776, 9.145], [3.763, 6.293, 9.147], [3.763, 8.812, 9.147], [3.775, 1.259, 9.146], [3.776, 3.776, 9.145], [7.553, 7.55, 10.856]], "held_atoms": [0, 1, 2, 3, 4, 5, 6, 7, 8, 9, 10, 11, 12, 13, 14, 15, 16, 17, 18, 19, 20, 21, 22, 23, 24, 25, 26, 27, 28, 29, 30, 31], "kicked_atoms": [64, 80], "direction_of_the_kick": [0, 0, 1], "moves_of_over_0.2_Å_by_the_end_of_the_trial_at_5.193_eV": {"Cu 64": [0.14, 0.14, 3.9], "Cl 80": [-0.78, -0.78, 4.13]}}, "run_times": ["r²SCAN relaxation in VASP (81 atoms): 2,808 s on 32 vCPUs (AMD EPYC).", "single point in VASP (r²SCAN), 9 runs (79 to 81 atoms): 426 to 1,483 s each on 32 vCPUs (AMD EPYC).", "single points of a free atom or molecule in VASP, in several spin states (r²SCAN), 5 runs (2 atoms): 66 to 252 s each on 16 vCPUs (AMD EPYC).", "a leg of a r²SCAN trajectory in VASP, 10 runs (81 atoms): 1,124 to 5,790 s each on 32 vCPUs (AMD EPYC, Intel Xeon).", "single points in VASP (r²SCAN, r²SCAN+rVV10, PBEsol, RPBE), 2 runs (79 to 81 atoms): 459 to 599 s each on 32 vCPUs (AMD EPYC, Intel Xeon).", "single points of a free atom or molecule in VASP, in several spin states (r²SCAN, r²SCAN+rVV10, PBEsol, RPBE) (2 atoms): 264 s on 16 vCPUs (AMD EPYC).", "r²SCAN single point in VASP, with Bader's charges by critic2 (81 atoms): 404 s on 32 vCPUs (Intel Xeon)."]}